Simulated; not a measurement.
{"formula": "CeP2", "space_group": "P2_1/c", "property": "magnetic moments under pressure", "method": {"name": "r²SCAN, from cells of slightly less and more volume with the shape and atoms relaxed, at 0 K", "program": "dft", "known_error": "In our tests of r²SCAN on three strongly magnetic metals, the net moment's fall with pressure was within 12% of the measured one in two of them, but three times too small in YFe₂, and in 29 crystals whose d ln m/d ln V was 1 or more, another meta-GGA found no magnetic order in half, and typically differed by a factor of two in the rest."}, "notes": ["The remaining notes are on the crystal's structure and ground state.", "r²SCAN leaves the 4f electron of trivalent Ce at the Fermi level, which can make an insulator a metal. A partly filled 4f shell has several states in r²SCAN, and a calculation can end in one that is up to 0.1 eV per atom above the lowest.", "r²SCAN can give a metal moments that are too large, or that the real one lacks, and can choose the wrong order."], "caution": "Some of these results are doubtful; see the notes after them.", "structure": {"cell": {"a": 4.082, "b": 6.567, "c": 10.144, "beta": 105.96}, "sites": [["Ce", "4e", 0.0798, 0.1837, 0.3598], ["P", "4e", 0.307, 0.6223, 0.4526], ["P", "4e", 0.4672, 0.1606, 0.6648]], "relaxed_in": "r²SCAN", "starting_structure": "a calculated one from the Materials Project"}, "values": {"log_moment_slope_with_log_volume": 0.87, "hydrostatic_bulk_modulus_GPa": 64.7}, "ground_state": {"method": "r²SCAN", "program": "dft", "energy_above_hull_meV_per_atom": 1, "magnetic_order": "ferromagnetic", "kind_of_order_is_decided_in_this_method": false}, "notes_on_the_results": {"notes": ["With 2% less and more volume (steps of 0.02 in ln V), and the shape and atoms relaxed, in the same magnetic order, the pressure changes by +1.34 and −1.25 GPa, which is a bulk modulus of 64.7 GPa. Each 1% of volume changes a by 0.31%, b by 0.40% and c by 0.30%, and the angles too.", "The integral of the spin density's size, which is 0.35 μB per atom, changes by −1.82% when squeezed and by +1.65% when stretched, so d ln m/d ln V is 0.87. The net moment changes by −0.015 and +0.013 μB per formula unit.", "Its elastic constants didn't settle whether the structure is mechanically stable, and these results are for it with its symmetry kept.", "The remaining notes are on the crystal's structure and ground state.", "The magnetic order is undecided, since the lowest states are too close to rank with confidence."]}, "run_times": {"this_property": ["r²SCAN relaxation in a fixed cell, with its SCF unconverged, 7 runs (12 atoms, 320 k-points, spin-polarised): 2.6 to 3.3 min each on 16 vCPUs (AMD EPYC), summing to 21 min.", "r²SCAN relaxation in a fixed cell, 7 runs (12 atoms, 320 k-points, spin-polarised): from 6.4 min (3 steps) to 13 min (5 steps) on 32 vCPUs (AMD EPYC), summing to 69 min.", "Together these used 43 vCPU-hours."]}}